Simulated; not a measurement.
{"formula": "Zr", "space_group": "P6/mmm", "property": "electric field gradients and quadrupole couplings", "method": {"name": "r²SCAN", "program": "dft", "known_error": "In our tests on 74 crystals, 83 quadrupole couplings of various elements lay typically 10% from the measured ones, and within 25% four times in five, though small ones can be far off."}, "notes": ["The gradients are for atoms at rest. Vzz is the tensor's principal value of largest size. A coupling is the size of eQVzz/h, for the isotope's tabulated quadrupole moment Q (Stone, IAEA, INDC(NDS)-0833, 2021). A site's number counts its element's sites in the structure's order."], "values": {"sites": {"Zr1": {"Vzz_1e21_V_per_m2": -2.55, "asymmetry": 0.0, "Vzz_axis": "along c (towards a neighbouring Zr)", "isotope": "91Zr", "quadrupole_coupling_size_MHz": 10.8, "highest_NQR_line_MHz": 3.25}, "Zr2": {"Vzz_1e21_V_per_m2": -5.91, "asymmetry": 0.0, "Vzz_axis": "along c (towards a neighbouring Zr)", "isotope": "91Zr", "quadrupole_coupling_size_MHz": 25.2, "highest_NQR_line_MHz": 7.55}}}, "structure": {"cell": {"a": 5.039, "c": 3.157}, "sites": [["Zr", "1a", 0, 0, 0], ["Zr", "2d", "1/3", "2/3", 0.5]], "relaxed_in": "r²SCAN", "starting_structure": "a calculated one from the Materials Cloud three-dimensional crystals database, as copied in the data set Massive Atomic Diversity"}, "ground_state": {"method": "r²SCAN", "program": "dft", "energy_above_hull_meV_per_atom": 0, "magnetic_order": "none"}, "run_times": {"this_property": ["r²SCAN single point with electric field gradients (3 atoms, 16,940 k-points): 5 s on 16 vCPUs (AMD EPYC).", "r²SCAN single point with electric field gradients (3 atoms, 6,656 k-points): 5 s on 4 vCPUs (AMD EPYC).", "Together these used 1.7 vCPU-minutes."]}}